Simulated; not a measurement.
{"formula": "TiCu2P", "space_group": "I4_1/amd", "property": "vacancy", "of": {"defect": "Cu vacancy", "site": ["Cu", "8e", 0, 0.25, 0.2797], "charge": 0}, "method": {"name": "r²SCAN supercell, relaxed in a fixed cell", "program": "dft", "known_error": "In 25 pure metals the vacancy's energy was 0.3 eV from the measured one on average and up to 1.1 eV off; no alloy or metallic compound was checked, and of magnetic compounds only two oxides, whose O vacancies were 0.3 and 0.9 eV too high."}, "notes": ["It is in a supercell of 144 atoms that repeats every 10.5 Å.", "An element's sites are numbered in the order in which the structure lists them."], "caution": "Some of these results are doubtful; see the notes after them.", "structure": {"origin_choice": 2, "cell": {"a": 3.499, "c": 33.213}, "sites": [["Ti", "8e", 0, 0.25, 0.097], ["Cu", "8e", 0, 0.25, 0.2797], ["Cu", "8e", 0, 0.25, 0.7773], ["P", "8e", 0, 0.25, 0.172]], "relaxed_in": "r²SCAN", "starting_structure": "a calculated one from the Materials Project"}, "values": {"formation_energy_with_its_atom_put_in_its_element_eV": 0.58, "the_same_with_no_atom_moved_eV": 0.71, "element_as": "fcc Cu (space group Fm-3m)", "change_of_net_moment_muB": 0.0}, "ground_state": {"method": "r²SCAN", "program": "dft", "energy_above_hull_meV_per_atom": 27, "magnetic_order": "none"}, "notes_on_the_results": {"notes": ["Of the sites that DFT relaxed, the cheapest is Cu1.", "Relaxing moves the nearest atoms: 2 P by 0.03 Å inwards; 8 Cu by between 0.11 Å inwards and 0.01 Å outwards; 2 Ti by 0.02 Å inwards.", "A learned potential (PET-OMat) gave DFT its first guesses, and found no other low minimum by pushing the atoms around this vacancy. Also relaxed: Cu2, 0.21 eV higher (its largest move is Cu's 0.12 Å). That comparison is only on the relaxation's coarser k-points.", "The crystal lies above a mixture that has elemental Cu, so Cu's chemical potential in it may be above the element's, which would raise the energy by as much."]}, "run_times": {"this_property": ["Choice of a supercell: 1 s on 16 vCPUs (Intel Xeon).", "The learned potential PET-OMat, relaxations of a supercell with a vacancy (143 atoms, 2 defect positions): 58 s on 16 vCPUs (Intel Xeon).", "r²SCAN relaxation in a fixed cell, 3 runs (9 k-points, 4 steps): from 2.0 min (144 atoms) to 2.4 min (143 atoms) on 16 vCPUs (AMD EPYC), summing to 6.8 min.", "r²SCAN single point, 8 runs: from 14 s (16 atoms, 900 k-points) to 7.8 min (143 atoms, 100 k-points) on 16 vCPUs (AMD EPYC), summing to 25 min.", "r²SCAN single point (16 atoms, 81 k-points): 9 s on 4 vCPUs (Intel Xeon).", "Together these used 8.7 vCPU-hours.", "Its runs, timed or not, include those on the perfect crystal, but not any shared ones behind its element's energy."]}}